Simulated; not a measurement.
{"formula": "C16H16N2O10Zn", "space_group": "P1", "property": "Seebeck coefficient against doping and temperature", "of": {"carriers": "holes"}, "method": {"name": "Boltzmann equation at a constant relaxation time, on HSE06's bands with spin–orbit coupling, as our own script fitted them to its levels and r²SCAN's", "program": "The DFT code and BoltzTraP2 26.3.1", "known_error": "In our only tests with gaps over 1 eV in r²SCAN, on three oxides and TiCoSb, whose gaps reach 2.2 eV, it fell short of all 14 measured coefficients, typically by a third."}, "notes": ["BoltzTraP2 interpolated the bands from 102 k-points that symmetry leaves distinct, and misses further points near the edges by about 1 meV.", "Each mass is that of one parabolic band with as many holes and the same conductivity or Seebeck coefficient.", "The values without an axis are for grains of all orientations side by side. In so low a symmetry the axes are the conductivity's principal ones, which are found anew at each doping and temperature.", "While one sign of carrier conducts, the coefficient depends on how the relaxation time changes with energy, and not on its length. The second set of values has scattering in proportion to the density of states, which in doped crystals missed measurements by more, nearly always falling short, and sometimes had the wrong sign.", "The highest power factor is sought among the dopings of 10¹⁷ to 10²¹ per cm³ that give the coefficient the carriers' own sign, and leave the Fermi level within 0.5 eV of the gap.", "Doping only moves the Fermi level in the static crystal's bands, which is crude at 10²¹ per cm³. Phonon drag and polarons are left out, and whether the crystal can be so doped or so heated isn't calculated.", "The remaining notes are on the crystal's structure and ground state.", "The gap in r²SCAN+rVV10 is typically 20 to 30% too narrow, by our tests."], "caution": "Some of these results are doubtful; see the notes after them.", "values": {"net_doping_per_cm3": [1e+18, 1e+19, 1e+20, 1e+21], "seebeck_coefficient_microvolt_per_K": {"300 K": [660, 462, 266, 82], "600 K": [735, 537, 339, 144], "900 K": [782, 584, 386, 190]}, "seebeck_coefficient_with_scattering_by_density_of_states_microvolt_per_K": {"300 K": [601, 402, 207, 24], "600 K": [687, 488, 290, 94], "900 K": [738, 540, 341, 144]}, "seebeck_coefficient_by_axis_microvolt_per_K": {"best conducting": {"300 K": [656, 457, 260, 73], "600 K": [728, 529, 331, 140], "900 K": [780, 581, 384, 192]}, "second": {"300 K": [663, 465, 269, 87], "600 K": [740, 542, 344, 146], "900 K": [782, 584, 386, 185]}, "third": {"300 K": [666, 467, 271, 90], "600 K": [742, 544, 346, 150], "900 K": [786, 588, 390, 193]}}, "conductivity_over_relaxation_time_1e18_per_ohm_m_s": {"300 K": [0.0054, 0.054, 0.52, 3.4], "600 K": [0.0025, 0.025, 0.24, 1.9], "900 K": [0.0014, 0.014, 0.14, 1.2]}, "conductivity_over_relaxation_time_by_axis_1e18_per_ohm_m_s": {"best conducting": {"300 K": [0.0072, 0.071, 0.68, 4.4], "600 K": [0.0031, 0.031, 0.3, 2.3], "900 K": [0.0018, 0.018, 0.17, 1.5]}, "second": {"300 K": [0.0058, 0.057, 0.55, 3.8], "600 K": [0.0028, 0.028, 0.27, 2.1], "900 K": [0.0016, 0.016, 0.16, 1.3]}, "third": {"300 K": [0.0033, 0.033, 0.31, 2.1], "600 K": [0.0016, 0.016, 0.16, 1.2], "900 K": [0.00094, 0.0094, 0.093, 0.79]}}, "fermi_level_below_the_valence_band_top_eV": {"300 K": [-0.14, -0.08, -0.02, 0.06], "600 K": [-0.36, -0.24, -0.12, 0.01], "900 K": [-0.59, -0.42, -0.24, -0.05]}, "conductivity_mass_in_electron_masses": {"300 K": [5.2, 5.2, 5.5, 8.2], "600 K": [11, 11, 12, 15], "900 K": [20, 20, 20, 23]}, "seebeck_mass_in_electron_masses": {"300 K": [3.6, 3.6, 3.6, 2.8], "600 K": [3.3, 3.3, 3.2, 2.9], "900 K": [3.1, 3.1, 3.1, 2.9]}, "highest_power_factor_over_relaxation_time_1e10_W_per_m_K2_s": {"300 K": 4.4, "600 K": 4.4, "900 K": 4.3}, "doping_at_that_power_factor_per_cm3": {"300 K": 3e+20, "600 K": 5e+20, "900 K": 9e+20}, "seebeck_coefficient_at_that_power_factor_microvolt_per_K": {"300 K": 184, "600 K": 199, "900 K": 199}, "gap_of_these_bands_eV": 4.01}, "structure": {"cell": {"a": 6.741, "b": 7.72, "c": 8.328, "alpha": 104.23, "beta": 93.31, "gamma": 101.32}, "sites": [["N", "1a", -0.0074, -0.0026, -0.0053], ["N", "1a", 0.3099, 0.2942, 0.6611], ["H", "1a", 0.1369, 0.3373, 0.4666], ["H", "1a", 0.2247, 0.216, 0.1193], ["H", "1a", 0.3117, 0.9014, 0.7619], ["H", "1a", 0.2865, 0.5647, 0.7504], ["H", "1a", 0.4383, 1.0113, 0.1988], ["H", "1a", 0.4726, 0.2395, 0.8538], ["H", "1a", 0.5165, 0.5106, 0.8227], ["H", "1a", 0.6167, 0.9165, 0.5047], ["H", "1a", 0.6778, 0.0407, 0.3855], ["H", "1a", 0.7496, 0.0439, 0.8569], ["H", "1a", 0.7708, 0.7724, 0.869], ["H", "1a", 0.7503, 0.2465, 0.6227], ["H", "1a", 0.8795, 0.4412, 0.6358], ["H", "1a", 0.9679, 0.2241, 0.9039], ["H", "1a", 0.9605, 0.5505, 0.9451], ["H", "1a", 0.976, 0.0059, 0.357], ["Zn", "1a", 0.6516, 0.5299, 0.2674], ["C", "1a", 0.0234, 0.7298, 0.4905], ["C", "1a", 0.0247, 0.6961, -0.0135], ["C", "1a", 0.0838, 0.052, 0.4673], ["C", "1a", 0.1305, 0.929, 0.5522], ["C", "1a", 0.173, 0.2349, 0.5245], ["C", "1a", 0.1762, 0.068, 0.0852], ["C", "1a", 0.2161, 0.7645, 0.0766], ["C", "1a", 0.2698, 0.9945, 0.6945], ["C", "1a", 0.2918, 0.9532, 0.1259], ["C", "1a", 0.3362, 0.6326, 0.1186], ["C", "1a", 0.3598, 0.1783, 0.7462], ["C", "1a", 0.4053, 0.4893, 0.7158], ["C", "1a", 0.5116, 0.5645, 0.5817], ["C", "1a", 0.7878, 0.2244, 0.1073], ["C", "1a", 0.8726, 0.1227, 0.9536], ["C", "1a", 0.9161, 0.8155, 0.9454], ["O", "1a", 0.047, 0.6253, 0.578], ["O", "1a", 0.2516, 0.4687, 0.0867], ["O", "1a", 0.5055, 0.4528, 0.4405], ["O", "1a", 0.5201, 0.7029, 0.183], ["O", "1a", 0.5927, 0.7302, 0.6241], ["O", "1a", 0.616, 0.0363, 0.4866], ["O", "1a", 0.6866, 0.338, 0.0755], ["O", "1a", 0.8201, 0.1941, 0.2439], ["O", "1a", 0.8188, 0.3617, 0.7025], ["O", "1a", 0.916, 0.6907, 0.3506]], "relaxed_in": "r²SCAN+rVV10", "starting_structure": "a measured one from the Crystallography Open Database"}, "ground_state": {"method": "r²SCAN+rVV10", "program": "dft", "energy_above_hull_meV_per_atom": 187, "magnetic_order": "none"}, "notes_on_the_results": {"notes": ["The holes are so heavy that they may hop rather than move in bands, which the calculation assumes.", "The bands are r²SCAN's, corrected by a fit to HSE06's own levels at 49 k-points. Near the edges the fit misses a point that is left out of it by about 16 meV, on average.", "The bands have a gap of 4.01 eV, against a gap of 2.90 eV in r²SCAN with spin–orbit coupling.", "Within 0.3 eV of their top, the valence bands have maxima at the zone-boundary point k = (0.5, 0, −0.5) (one valley), at the zone-boundary point k = (0.5, 0, 0) (one valley, 0.13 eV lower), at a point near k = (0.47, −0.04, 0.25) (2 valleys, 0.19 eV lower) and at a point near k = (0.25, 0.06, 0.42) (2 valleys, 0.25 eV lower). Here k is in the reciprocal axes of the conventional cell. Near the valence band's top the fit misses one of HSE06's own levels by 38 meV, so a valley there may be only the fit's, and the holes' masses and coefficients may be well off. Valleys with a barrier of under 15 meV between them count as one."]}, "run_times": {"this_property": ["r²SCAN single point, 2 runs (45 atoms): 14 s (30 k-points) and 26 s (96 k-points) on 16 vCPUs (AMD EPYC).", "r²SCAN single point with band energies, 3 runs (45 atoms, 30 k-points): from 16 s (bands at 15 k-points) to 40 s (bands at 105 k-points) on 16 vCPUs (AMD EPYC), summing to 78 s.", "r²SCAN+SOC single point with band energies, 4 runs (45 atoms, 30 k-points): from 30 s (bands at 7 k-points) to 67 s (bands at 50 k-points) on 16 vCPUs (AMD EPYC), summing to 3.6 min.", "Gaussian-process model of a hybrid's correction to the bands, 4 runs: 1 to 2 s each on 4 vCPUs (AMD EPYC), summing to 5 s.", "HSE06+SOC single point with band energies, 4 runs (45 atoms, 12 k-points, light settings): from 2.5 min (bands at 9 k-points) to 3.9 min (bands at 12 k-points) on 32 vCPUs (Intel Xeon), summing to 12 min.", "BoltzTraP2, band interpolation and Boltzmann transport (45 atoms, 30 bands, 102 irreducible k-points): 6 s on 4 vCPUs (AMD EPYC).", "BoltzTraP2, band interpolation and search for valleys (45 atoms, 30 bands, 102 irreducible k-points): 2 s on 4 vCPUs (AMD EPYC).", "Together these used 8.0 vCPU-hours."]}}